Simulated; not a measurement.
{"formula": "BaB2TeO6", "space_group": "R-3", "property": "effective masses", "method": {"name": "r²SCAN without spin–orbit coupling or phonons, as the bare bands' conductivity masses, averaged over each edge's carriers at 300 K", "program": "The DFT code and BoltzTraP2 26.3.1", "known_error": "We have no test on bands as narrow as its holes', whose masses depend strongly on the functional, and whose real carriers often hop as small polarons, while in our tests the electrons' masses of 12 semiconductors were 8% off HSE06's."}, "notes": ["A carrier's mass is the harmonic mean over directions.", "The distance to the next band is the least at one k-point, among the states within 0.1 eV of the edge.", "Spin–orbit coupling on its heavy atoms can change the masses markedly.", "Coordinates of k are in the reciprocal axes of the conventional cell.", "The remaining notes are on the crystal's structure and ground state.", "The gap in r²SCAN is typically 20 to 30% too narrow, by our tests."], "structure": {"cell": {"a": 5.14, "c": 18.147}, "sites": [["Ba", "3a", 0, 0, 0], ["B", "6c", 0, 0, 0.2358], ["Te", "3b", 0, 0, 0.5], ["O", "18f", 0.0423, 0.43, 0.9056]], "relaxed_in": "r²SCAN", "starting_structure": "a calculated one from the Open Quantum Materials Database"}, "values": {"electron_mass_mₑ": 0.77, "electron_masses_by_direction_mₑ": {"in the ab plane": 0.63, "along c": 1.4}, "electron_density_of_states_mass_mₑ": 1.8, "effective_density_of_conduction_states_at_300_K_per_cm3": 5.9e+19, "conduction_bottom_at": "zone-boundary point k = (0.5, 0, 0.5)", "distance_to_the_next_conduction_band_eV": 1.26, "hole_mass_mₑ": 3.2, "hole_masses_by_direction_mₑ": {"in the ab plane": 3.1, "along c": 3.5}, "hole_density_of_states_mass_mₑ": 7.6, "effective_density_of_valence_states_at_300_K_per_cm3": 5.2e+20, "valence_top_at": "zone-boundary point k = (0.5, 0, 0.5)", "distance_to_the_next_valence_band_eV": 1.61}, "ground_state": {"method": "r²SCAN", "program": "dft", "energy_above_hull_meV_per_atom": 136, "magnetic_order": "none"}, "run_times": {"this_property": ["r²SCAN single point with band energies (10 atoms, 81 k-points, bands at 78 k-points): 10 s on 4 vCPUs (AMD EPYC).", "r²SCAN single point with band energies, 4 runs (10 atoms, 81 k-points): from 9 s (bands at 240 k-points) to 12 s (bands at 320 k-points) on 16 vCPUs (AMD EPYC), summing to 41 s.", "BoltzTraP2, band interpolation and Boltzmann transport (10 atoms, 2 bands, 567 irreducible k-points): 9 s on 4 vCPUs (AMD EPYC).", "Together these used 12 vCPU-minutes."]}}